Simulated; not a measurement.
{"formula": "Y2Fe2Rh2IrB4", "space_group": "Fmmm", "property": "plasma frequency and Fermi velocity", "method": {"name": "r²SCAN", "program": "The DFT code and BoltzTraP2 26.3.1", "known_error": "In our tests on 28 metals, its plasma frequencies missed the measured ones by 13% in the median and were mostly too high, most of all in the magnets Fe and FeSn, at 1.7 and 2.6 times the measured."}, "notes": ["BoltzTraP2 interpolated the bands from 896 irreducible k-points. The sums over the Fermi surface are at 300 K, without spin–orbit coupling. The plasma frequency is Drude's, unscreened. All electrons are taken to have one mean free path λ, which isn't calculated. Correlations that make electrons heavier are left out.", "These are the figures of the magnetic order that is given, and can change much with that order.", "The remaining notes are on the crystal's structure and ground state.", "r²SCAN puts the magnetic metals Cr, Fe and Co too low in energy beside many of their compounds, so one that has been made can seem unstable, most of all where that element is among its competing phases."], "caution": "The crystal's structure or ground state is in some doubt; see the notes after the results.", "values": {"plasma_frequency_eV": 2.58, "rms_fermi_velocity_1e5_m_per_s": 2.88, "resistivity_times_mean_free_path_1e-16_ohm_m2": 23.2, "lowest_plasma_frequency_eV": 2.35, "highest_plasma_frequency_eV": 2.89, "resistivity_times_mean_free_path_along_best_axis_1e-16_ohm_m2": 20.2, "resistivity_times_mean_free_path_along_worst_axis_1e-16_ohm_m2": 25.8}, "structure": {"cell": {"a": 5.239, "b": 9.581, "c": 11.06}, "sites": [["Y", "8i", 0, 0, 0.3541], ["Fe", "8f", 0.25, 0.25, 0.25], ["Rh", "8e", 0.25, 0.25, 0], ["Ir", "4a", 0, 0, 0], ["B", "16m", 0, 0.1597, 0.1408]], "relaxed_in": "r²SCAN", "starting_structure": "a calculated one from the Open Quantum Materials Database"}, "ground_state": {"method": "r²SCAN", "program": "dft", "energy_above_hull_meV_per_atom": 65, "magnetic_order": "antiferromagnetic", "kind_of_order_is_decided_in_this_method": false}, "notes_on_the_results": {"notes": ["The plasma frequency is 2.89 eV along a, 2.47 along c and 2.35 along b, with a root mean square of 2.58. On their own k-mesh, these sums have 0.39 states per eV and atom at the Fermi level.", "The resistivity times λ is 20.2 × 10⁻¹⁶ Ω m² along a, 24.1 along c and 25.8 along b, with a harmonic mean of 23.2.", "The remaining notes are on the crystal's structure and ground state.", "The magnetic order is undecided, since the lowest states are too close to rank with confidence. DFT often gives a metal weak moments that the real one lacks, so this one's may not be real."]}, "run_times": {"this_property": ["r²SCAN single point with band energies, 9 runs (22 atoms, 384 k-points, spin-polarised): from 53 s (bands at 58 k-points) to 2.1 min (bands at 320 k-points) on 16 vCPUs (AMD EPYC), summing to 11 min.", "BoltzTraP2, band interpolation and Boltzmann transport, 4 runs (22 atoms, 16 bands): from 4 s (58 irreducible k-points) to 10 s (896 irreducible k-points) on 4 vCPUs (AMD EPYC), summing to 26 s.", "Together these used 3.1 vCPU-hours."]}}